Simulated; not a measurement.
{"formula": "AuAsSe", "space_group": "Pca2_1", "property": "relaxed structure and formation energy", "method": {"name": "r²SCAN+rVV10", "program": "dft", "known_error": "On layered crystals in our tests, it missed measured formation enthalpies by 0.08 eV per atom and volumes by 1.9% on average. Its competing phases and elements may have used one too. Put on one zero, their energies agreed within 0.13 meV per atom in nine of ten, but about one magnetic run in fifty ended in another state."}, "notes": ["A learned potential took the relaxation's first steps, and DFT finished it. No distortion of lower symmetry was looked for, except any that an order of spins or orbitals brings, so the crystal may be unstable against one.", "The values with spin–orbit coupling rest on a further run, with no atom moved. All the others leave it out.", "The hull is built from a list of measured and predicted phases of these elements, in the same method. Most of those were relaxed by a learned potential and then loosely by DFT, which in a few left the potential's cell as it was.", "In our tests the cohesive energies of 22 transition metals missed by 0.4 eV per atom on average, and a compound carries its elements' errors in proportion.", "The formation energy is relative to fcc Au, grey As and trigonal Se."], "caution": "Some of these results are doubtful; see the notes after them.", "structure": {"cell": {"a": 8.079, "b": 5.978, "c": 5.791}, "sites": [["Au", "4a", 0.0025, 0.2413, 0], ["As", "4a", 0.1003, 0.1348, 0.3932], ["Se", "4a", 0.0964, 0.6386, 0.1003]], "relaxed_in": "r²SCAN+rVV10", "before_relaxation": {"source": "a calculated one from the Open Quantum Materials Database", "space_group": "Pca2_1", "cell": {"a": 8.437, "b": 6.04, "c": 5.837}, "sites": [["Au", "4a", 0.0025, 0.2422, 0], ["As", "4a", 0.0984, 0.1346, 0.3946], ["Se", "4a", 0.0944, 0.6396, 0.0994]]}}, "values": {"formation_energy_eV_per_atom": -0.088, "energy_above_hull_meV_per_atom": 16, "cohesive_energy_eV_per_atom": 3.28, "band_gap_eV": 0.44, "gap_is_direct": false, "least_direct_gap_eV": 0.77, "density_g_per_cm3": 8.33, "volume_Å3_per_atom": 23.31, "magnetic_order": "none", "formation_energy_with_spin_orbit_eV_per_atom": -0.094, "band_gap_with_spin_orbit_eV": 0.44, "least_direct_gap_with_spin_orbit_eV": 0.68, "dimensions_of_bonding": 2, "is_polar": true, "nearest_neighbours_Å": {"As–Se": 2.41, "Au–As": 2.48}, "neighbours": {"Au": "3 As (1 at 2.48, 1 at 2.49 and 1 at 3.33 Å) and 3 Se (1 at 2.55, 1 at 2.56 and 1 at 3.41 Å) [AuAs₂Se₂ square, angles 86 to 96°; 2 more Se at 3.64 to 3.73 Å]", "As": "1 Se at 2.41 Å and 3 Au (1 at 2.48, 1 at 2.49 and 1 at 3.33 Å)", "Se": "1 As at 2.41 Å and 3 Au (1 at 2.55, 1 at 2.56 and 1 at 3.41 Å)"}, "lowest_mixture_of_other_formulas": [{"formula": "As2Se3", "space_group": "P2_1/c", "share_of_atoms": 0.556, "formation_energy_eV_per_atom": -0.137, "structure_is_from": "the Materials Project"}, {"formula": "Au", "share_of_atoms": 0.259}, {"formula": "Au2As3", "space_group": "C2/m", "share_of_atoms": 0.185, "formation_energy_eV_per_atom": -0.018, "structure_is_by_analogy": true}], "energy_above_that_mixture_meV_per_atom": -9}, "notes_on_the_results": {"notes": ["With a gap as narrow as this crystal's, r²SCAN+rVV10 can put the wrong valley lowest, as it does in Ge.", "Through its 3 Se, Au shares corners with 6 Au (Au–Se–Au 112 to 116°). That count leaves out As.", "The strongest bonds, judged by their lengths, form layers, and the shortest contact between those is Au–As at 3.33 Å.", "The crystal lies 16 meV per atom above another structure of this formula, one from our own calculations in space group Pbca. That structure has a formation energy of −0.104 eV per atom and 23.5 Å³ per atom, and is listed with 24 atoms in its primitive cell. On its own mesh of k-points, that structure's gap is 0.8 eV in r²SCAN+rVV10 (a full calculation, which looks between those k-points, may find it up to 1 eV narrower, or closed).", "The relaxed crystal is itself among the listed phases, one from OQMD.", "No moments survive from a start with parallel spins.", "The band gap is indirect, from a point near k = (0, 0, 0.3) to a point near k = (0, 0.5, 0.31). The least direct gap lies at a point near k = (0, 0.39, 0.29). Here k is in the reciprocal axes of the conventional cell.", "In r²SCAN+rVV10, a gap as narrow as this crystal's is often half the real one, or less."]}, "run_times": {"relaxation_and_ground_state": ["The learned potential PET-MAD, first guess at the structure, which DFT may not use (12 atoms): 10 s on 4 vCPUs (Intel Xeon).", "r²SCAN+rVV10 single point, 3 runs (12 atoms): from 22 s (54 k-points) to 34 s (192 k-points) on 4 vCPUs (AMD EPYC), summing to 81 s.", "r²SCAN+rVV10 relaxation, 2 runs (12 atoms): 13 s (150 k-points, 2 steps) and 26 s (72 k-points, 8 steps) on 16 vCPUs (AMD EPYC).", "r²SCAN+rVV10 single point with band energies, 2 runs (12 atoms, 90 k-points): 13 s (bands at 31 k-points) and 25 s (bands at 116 k-points) on 16 vCPUs (AMD EPYC).", "r²SCAN+rVV10 single point with band energies (12 atoms, 90 k-points, bands at 10 k-points): 29 s on 4 vCPUs (AMD EPYC).", "r²SCAN+rVV10+SOC single point with band energies (12 atoms, 54 k-points, bands at 15 k-points): 30 s on 16 vCPUs (AMD EPYC).", "Together these used 37 vCPU-minutes."]}}